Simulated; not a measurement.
{"title": "Dissociative adsorption, on bare monoclinic WO₃(001): MoO₂Cl₂ dissociates at its bond to Cl", "sort": "dissociative adsorption", "process": "Steps of this sort occur in chemical vapour and atomic layer deposition. These molecules and this surface are one of many combinations that were calculated for comparison, and need not be a working process.", "equation": "MoO₂Cl₂ → MoO₂Cl* + Cl*", "notation": "A star marks what is bound to the surface.", "surface": "bare monoclinic WO₃(001)", "molecules": ["MoO₂Cl₂, dichlorodioxomolybdenum"], "series": [{"series": "on several surfaces: MoO₂Cl₂ dissociates at its bond to Cl", "what_changes": "the surface", "here": "bare monoclinic WO₃(001)"}], "method": {"slab": "The slab was cut from the bulk crystal, with 4 layers of octahedra, of which the lowest 2 are held. Half of the outer W keep their upright O. Its back is bare and relaxed. The cell has r²SCAN+rVV10's own lattice constants. The crystal's relaxed lattice is up to 2.5% from the measured one (Acta Cryst. B 25, 1420), and the slab's W planes lie 3 to 4% further apart than in that relaxed crystal. For this record DFT relaxed all but the 64 held atoms of the slab's 128 (W₃₂O₉₆), in a periodic cell of 10.42 by 10.42 Å at 90° (1.08 nm²) that is 32.5 Å high.", "dft": "Plane-wave PAW DFT in our DFT code, with a cutoff of 540 eV (around which the plane waves fade out), a 2×2 mesh of k-points shifted from Γ by 0.5 and 0.5 of a step, Gaussian smearing of 0.01 eV and a dipole correction. Each gas is one molecule in a box, at the same cutoff. Structures were converged on r²SCAN+rVV10's own forces, to 0.03 eV/Å unless a doubt says otherwise, by our optimiser, in which a learned potential only chooses the next point. Each energy is then a single point with a search for lower electronic states, magnetic ones included. The values in HSE06-D3(BJ), rev-vdW-DF2, RPBE and ωB97M-V are such single points on r²SCAN+rVV10's structures, and not those methods' own minima or saddles. RPBE has no dispersion term, so can put a state that dispersion binds, as it does a large adsorbed molecule, far too high.", "search": "Paths were searched with the potential PET-MAD (PET-MAD-S 1.6, learned from r²SCAN without spin), with D3(BJ) added. From 10 choices of reacting atoms it relaxed 259 poses with the bonds half made, tried to climb from 34 of them to saddles, and drove the bonds from 20 other starts, and found 25 paths, repeats included. The choices were of these sorts: with the molecule's Mo brought to an O atom bonded to one W, and its Cl to a W atom bonded to five O; with the molecule's Mo brought to an O atom bonded to two W, and its Cl to a W atom bonded to five O, across the bond between those; with the molecule's Mo brought to an O atom bonded to two W, and its Cl to a W atom bonded to five O. A second learned potential made 168 further searches for saddles and relaxed 200 poses of the adsorbed gas. 6 of the lowest paths were then tried in DFT. The record gives one that runs downhill from the gas if there is one, and otherwise the lowest, preferring those without side reactions. Each saddle has a negative curvature in DFT, and was followed down on both sides. A lower path, or another reaction altogether, may exist. Any barrier between the gas and the path's start wasn't searched for in DFT.", "zero_point_terms": "They are harmonic, from the vibrations of 13 atoms at and around the reacting bonds, with all the others held. Each is for r²SCAN+rVV10's own states, and needn't suit a method whose value is between others.", "warnings": "The optimiser's points go through the program's interface for dynamics, which can warn of a trajectory's energy whenever the search jumps to an unrelated structure. A real change of electronic state at a given structure shows against its single point, and is then listed as a doubt."}, "known_errors": ["This sort of step missed our check against measurements. Against 2 measured activation energies of water's and methanol's sticking on Si(001), with zero-point terms added, r²SCAN+rVV10 was off by 0.45 eV on average (123% of their mean size), and too low in each. On the same structures the error was 0.27 eV (74%) in HSE06-D3(BJ), 0.33 eV (92%) in rev-vdW-DF2, 0.15 eV (40%) in RPBE. An apparent activation energy of sticking is only a rough measure of the saddle's energy from the gas. No precursor was checked.", "In 97 random steps of this kind, searched with one potential, a second search with twice the tries found a path more than 0.1 eV lower, or one with no barrier, in 16, where barriers averaged 0.9 eV. Three slower ones hadn't ended, and neither search can find a mechanism that wasn't among its routes.", "On our structures, mostly of non-metals, VASP's single points repeated 133 of r²SCAN+rVV10's barriers to 0.008 eV on average (1% of their mean size), and 159 reaction energies to 0.012 eV (1%). A finer k-mesh moved such values by under 0.01 eV on average (under 1%), and by 0.17 eV at most.", "Energies are electronic ones, extrapolated to no smearing, with no zero-point, thermal or entropy terms and no spin–orbit coupling. They hold for this slab and coverage, and the slab's size wasn't varied for this case."], "reacting_bonds": {"site_and_mechanism": "with the molecule's Mo brought to an O atom bonded to one W, and its Cl to a W atom bonded to five O", "bonds_to_form": ["Mo129–O127", "Cl132–W110"], "bonds_to_break": ["Mo129–Cl132"]}, "outcome": "One saddle was found on the path.", "values": [{"quantity": "barrier", "definition": "The energy of the saddle less that of the adsorbed complex. The path itself starts 0.06 eV above the latter, and no barrier between those two was calculated.", "eV": {"r²SCAN+rVV10": 0.41, "HSE06-D3(BJ)": 0.5, "rev-vdW-DF2": 0.49, "RPBE": 0.91, "ωB97M-V": 0.5}, "agreement": "The slab's 4 methods with dispersion span 0.09 eV, or 22% of r²SCAN+rVV10's value.", "zero_point_term_to_add_eV": {"r²SCAN+rVV10": 0.0}}, {"quantity": "saddle's energy from the gas", "definition": "The energy of the saddle less that of the reactants apart. It's negative where the saddle lies below the gas's level.", "eV": {"r²SCAN+rVV10": -0.81, "HSE06-D3(BJ)": -0.53, "rev-vdW-DF2": -0.46, "RPBE": 1.15, "ωB97M-V": -0.62}, "agreement": "The slab's 4 methods with dispersion agree on the sign, and span 0.35 eV, or 43% of r²SCAN+rVV10's value. RPBE, without dispersion, has the opposite sign to r²SCAN+rVV10.", "zero_point_term_to_add_eV": {"r²SCAN+rVV10": 0.04}}, {"quantity": "reverse barrier", "definition": "The energy of the saddle less that of the path's end.", "eV": {"r²SCAN+rVV10": 0.11, "HSE06-D3(BJ)": 0.03, "rev-vdW-DF2": 0.11, "RPBE": 0.09, "ωB97M-V": 0.12}, "agreement": "The slab's 4 methods with dispersion span 0.09 eV, or 82% of r²SCAN+rVV10's value.", "zero_point_term_to_add_eV": {"r²SCAN+rVV10": -0.01}}, {"quantity": "largest rise", "definition": "Each method's own largest rise from one state to a later one, between the reactants and the products, among the states that it calculated. In r²SCAN+rVV10 it's from the adsorbed complex to the saddle.", "eV": {"r²SCAN+rVV10": 0.41, "HSE06-D3(BJ)": 0.5, "rev-vdW-DF2": 0.49, "RPBE": 1.15, "ωB97M-V": 0.5}, "agreement": "The slab's 4 methods with dispersion span 0.09 eV, or 22% of r²SCAN+rVV10's value.", "zero_point_term_to_add_eV": {"r²SCAN+rVV10": 0.0}}, {"quantity": "adsorption energy", "definition": "The energy of the adsorbed complex less that of the reactants apart. It's negative where the gas binds, before it reacts. Only places near the reacting sites were searched.", "eV": {"r²SCAN+rVV10": -1.22, "HSE06-D3(BJ)": -1.03, "rev-vdW-DF2": -0.95, "RPBE": 0.25, "ωB97M-V": -1.13}, "agreement": "The slab's 4 methods with dispersion agree on the sign, and span 0.27 eV, or 22% of r²SCAN+rVV10's value. RPBE, without dispersion, has the opposite sign to r²SCAN+rVV10.", "zero_point_term_to_add_eV": {"r²SCAN+rVV10": 0.03}}, {"quantity": "reaction energy", "definition": "The energy of the path's end less that of the reactants apart. It's negative where the step releases energy. The product is the minimum in which this path ends, and may not be the lowest.", "eV": {"r²SCAN+rVV10": -0.93, "HSE06-D3(BJ)": -0.56, "rev-vdW-DF2": -0.58, "RPBE": 1.07, "ωB97M-V": -0.74}, "agreement": "The slab's 4 methods with dispersion agree on the sign, and span 0.37 eV, or 40% of r²SCAN+rVV10's value. RPBE, without dispersion, has the opposite sign to r²SCAN+rVV10.", "zero_point_term_to_add_eV": {"r²SCAN+rVV10": 0.04}}], "rate_constants": {"about": "log₁₀ of rates in s⁻¹ over one saddle at one site, by harmonic transition-state theory. Each takes its method's energies, and r²SCAN+rVV10's quantum vibrations of the atoms that the zero-point terms cover, with those under 50 cm⁻¹ raised to that. The spread is that of the methods with dispersion. It isn't the whole error, since tunnelling, other paths, anharmonic motion and the other atoms' entropy are left out. None is given where a barrier is too low for the theory, or from a molecule that the method binds by under 3kT. They haven't been checked against measurements, and aren't rates of growth or etching.", "tables": [{"of": "From the gas over the saddle. It's for a free site and an ideal gas at 1 Torr, and holds while adsorbed molecules mostly desorb again. None is given where they would mostly fill the site.", "rates": [{"celsius": 100, "log10_per_second": {"r²SCAN+rVV10": null, "HSE06-D3(BJ)": null, "rev-vdW-DF2": 4.3, "RPBE": -17.5, "ωB97M-V": null}}, {"celsius": 200, "log10_per_second": {"r²SCAN+rVV10": null, "HSE06-D3(BJ)": 3.8, "rev-vdW-DF2": 3.1, "RPBE": -14.1, "ωB97M-V": null}}, {"celsius": 300, "log10_per_second": {"r²SCAN+rVV10": null, "HSE06-D3(BJ)": 3.0, "rev-vdW-DF2": 2.4, "RPBE": -11.8, "ωB97M-V": 3.8}}, {"celsius": 400, "log10_per_second": {"r²SCAN+rVV10": null, "HSE06-D3(BJ)": 2.4, "rev-vdW-DF2": 2.0, "RPBE": -10.1, "ωB97M-V": 3.2}}]}, {"of": "From the adsorbed complex over the saddle. The molecule can desorb instead, so this doesn't rank gases by how readily they react.", "rates": [{"celsius": 100, "log10_per_second": {"r²SCAN+rVV10": 6.1, "HSE06-D3(BJ)": 4.9, "rev-vdW-DF2": 5.0, "RPBE": null, "ωB97M-V": 4.8}, "spread_in_decades": 1.3}, {"celsius": 200, "log10_per_second": {"r²SCAN+rVV10": 7.2, "HSE06-D3(BJ)": 6.3, "rev-vdW-DF2": 6.4, "RPBE": null, "ωB97M-V": 6.3}, "spread_in_decades": 0.9}, {"celsius": 300, "log10_per_second": {"r²SCAN+rVV10": 8.0, "HSE06-D3(BJ)": 7.2, "rev-vdW-DF2": 7.3, "RPBE": null, "ωB97M-V": 7.2}, "spread_in_decades": 0.8}, {"celsius": 400, "log10_per_second": {"r²SCAN+rVV10": 8.5, "HSE06-D3(BJ)": 7.8, "rev-vdW-DF2": 7.9, "RPBE": null, "ωB97M-V": 7.8}, "spread_in_decades": 0.7}]}, {"of": "Backwards from the path's end over the saddle.", "rates": [{"celsius": 100, "log10_per_second": {"r²SCAN+rVV10": 10.8, "HSE06-D3(BJ)": null, "rev-vdW-DF2": 10.8, "RPBE": 11.1, "ωB97M-V": 10.7}}, {"celsius": 200, "log10_per_second": {"r²SCAN+rVV10": 11.1, "HSE06-D3(BJ)": null, "rev-vdW-DF2": 11.1, "RPBE": 11.4, "ωB97M-V": 11.0}}, {"celsius": 300, "log10_per_second": {"r²SCAN+rVV10": 11.3, "HSE06-D3(BJ)": null, "rev-vdW-DF2": 11.3, "RPBE": 11.5, "ωB97M-V": 11.3}}, {"celsius": 400, "log10_per_second": {"r²SCAN+rVV10": 11.4, "HSE06-D3(BJ)": null, "rev-vdW-DF2": 11.4, "RPBE": 11.6, "ωB97M-V": 11.4}}]}]}, "notes": ["A separate search over sites and conformers found no product of this equation alone that lies more than 0.05 eV below this path's.", "HSE06-D3(BJ)'s values are less sure, since the program warned of the surface before the step, the saddle, the path's end and the adsorbed complex (dispersion reference change)."], "states": {"about": "All of these are r²SCAN+rVV10's, unless a key names another method. An atom's number is its place in the cell, and a bonded neighbour is any atom within about 1.3 times the sum of the covalent radii, which at a saddle can be a mere contact. Energies count from the surface before the step, with any arriving gas far away. An imaginary wavenumber is from DFT's curvature along a direction that the optimiser's model gave, so its size is a lower limit. A slab's gap and edges are those of the whole thin slab at its k-points, surface states and underside included, so they aren't the material's own. Those points omit Γ, so they can overstate even the slab's gap, and serve only to compare states. Where a molecule has no bound empty level, its LUMO is a state of its box. The dipole is the whole cell's, and is positive where its positive end is on top.", "in_order": [{"state": "the surface before the step", "is": "a minimum", "bonded_neighbours_Å": {"W110": "O94 1.73, O111 1.85, O119 1.86, O103 1.90, O114 1.92", "O127": "W115 1.69"}, "bader_charges_e": {"W110": 3.13, "O127": -0.79}, "gap_eV": {"r²SCAN+rVV10": 2.05, "HSE06-D3(BJ)": 2.95}, "band_edges_from_the_vacuum_eV": {"r²SCAN+rVV10": {"highest_filled": -8.37, "lowest_empty": -6.32}, "HSE06-D3(BJ)": {"highest_filled": -9.12, "lowest_empty": -6.17}}, "dipole_e_Å": -0.01}, {"state": "the arriving gas", "is": "a molecule of MoO₂Cl₂", "lengths_Å": {"Mo129–Cl132": 2.25}, "bonded_neighbours_Å": {"Mo129": "O130 1.68, O131 1.68, Cl133 2.25, Cl132 2.25", "Cl132": "Mo129 2.25"}, "bader_charges_e": {"Mo129": 2.46, "Cl132": -0.48}, "homo_lumo_gap_eV": {"r²SCAN+rVV10": 4.18, "HSE06-D3(BJ)": 5.28}}, {"state": "the adsorbed complex", "is": "a minimum off the path, the lowest that was found with the gas whole, which may lie at another site", "energy_eV": -1.22, "lengths_Å": {"Mo129–Cl132": 2.25, "O130–W107": 2.25, "Mo129–O125": 2.37}, "bonded_neighbours_Å": {"W107": "O95 1.74, O101 1.85, O105 1.88, O121 1.91, O123 1.95, O130 2.25", "O125": "W118 1.73, Mo129 2.37", "Mo129": "O131 1.67, O130 1.73, O125 2.37, Cl132 2.25, Cl133 2.26", "O130": "Mo129 1.73, W107 2.25", "Cl132": "Mo129 2.25"}, "bader_charges_e": {"W107": 3.18, "O125": -0.95, "Mo129": 2.54, "O130": -0.93, "Cl132": -0.43, "sum over the atoms from the gas": 0.04}, "gap_eV": {"r²SCAN+rVV10": 2.05, "HSE06-D3(BJ)": 2.94}, "dipole_e_Å": 0.11, "other_bonds_since_the_reactants": "W107–O130 and O125–Mo129 formed"}, {"state": "the path's start", "is": "a minimum", "energy_eV": -1.16, "lengths_Å": {"Mo129–O127": 2.15, "Cl132–W110": 3.82, "Mo129–Cl132": 2.32}, "other_bonds_since_the_reactants": "W107–O130 formed"}, {"state": "the saddle", "is": "a saddle", "energy_eV": -0.81, "lengths_Å": {"Mo129–O127": 1.89, "Cl132–W110": 2.53, "Mo129–Cl132": 3.11}, "angles_deg": {"Cl132–Mo129–O127": 66, "Mo129–Cl132–W110": 120}, "imaginary_wavenumber_per_cm": 59, "bonded_neighbours_Å": {"W110": "O94 1.76, O114 1.84, O103 1.84, O119 1.96, O111 2.00, Cl132 2.53", "O127": "W115 1.85, Mo129 1.89", "Mo129": "O131 1.67, O130 1.72, O127 1.89, Cl133 2.25", "Cl132": "W110 2.53"}, "bader_charges_e": {"W110": 3.13, "O127": -1.05, "Mo129": 2.6, "Cl132": -0.6, "sum over the atoms from the gas": -0.04}, "gap_eV": {"r²SCAN+rVV10": 1.5, "HSE06-D3(BJ)": 2.27}, "dipole_e_Å": -0.09, "other_bonds_since_the_reactants": "W107–O130 formed"}, {"state": "the path's end", "is": "a minimum", "energy_eV": -0.93, "lengths_Å": {"Mo129–O127": 1.84, "Cl132–W110": 2.41, "Mo129–Cl132": 3.88}, "bonded_neighbours_Å": {"W110": "O94 1.78, O114 1.82, O103 1.86, O119 1.95, O111 2.04, Cl132 2.41", "O127": "Mo129 1.84, W115 1.92", "Mo129": "O131 1.67, O130 1.73, O127 1.84, Cl133 2.23", "Cl132": "W110 2.41"}, "bader_charges_e": {"W110": 3.12, "O127": -1.05, "Mo129": 2.61, "Cl132": -0.57, "sum over the atoms from the gas": -0.05}, "gap_eV": {"r²SCAN+rVV10": 1.33, "HSE06-D3(BJ)": 2.08}, "dipole_e_Å": -0.02, "other_bonds_since_the_reactants": "W107–O130 formed"}]}, "structures": {"about": "Positions in Å of the reacting groups and the atoms that hold them, with the vacuum along +z. The slab is periodic in its plane, so two bonded atoms may be printed a cell apart. The minima and saddles are r²SCAN+rVV10's.", "the path's start": "O94 9.40 0.55 17.73; O103 8.26 2.31 19.63; W107 9.47 6.09 19.46; W110 9.46 0.90 19.42; O111 10.89 2.04 19.57; O114 8.05 -0.19 20.13; W115 12.11 3.55 19.97; O119 10.59 -0.50 20.06; O127 11.59 3.72 21.64; Mo129 10.10 4.62 22.89; O130 10.00 5.80 21.59; O131 11.28 5.09 23.97; Cl132 9.56 2.37 22.94; Cl133 8.22 5.19 23.99", "the saddle": "O94 9.41 0.64 17.77; O103 8.26 2.41 19.49; W107 9.47 6.07 19.44; W110 9.34 0.92 19.51; O111 10.99 2.04 19.42; O114 7.96 -0.21 19.97; W115 12.13 3.40 19.80; O119 10.60 -0.50 19.99; O127 11.66 3.53 21.59; Mo129 10.47 4.40 22.77; O130 9.82 5.61 21.73; O131 11.56 5.20 23.75; Cl132 9.58 1.54 21.95; Cl133 8.90 3.80 24.27", "the path's end": "O94 9.42 0.68 17.75; O103 8.26 2.41 19.51; W107 9.49 6.11 19.42; W110 9.30 0.86 19.52; O111 10.98 2.03 19.47; O114 7.89 -0.22 19.88; W115 12.09 3.39 19.76; O119 10.58 -0.56 19.87; O127 11.62 3.61 21.61; Mo129 10.82 4.84 22.71; O130 9.98 5.90 21.64; O131 12.02 5.73 23.47; Cl132 9.57 1.26 21.89; Cl133 9.46 4.01 24.27"}, "run_times": ["search for the step's paths with the learned potential PET-MAD and D3(BJ) (133 atoms): 6,513 s on 16 vCPUs (AMD EPYC).", "first guesses at the step's saddles with the learned potential PET-MAD and D3(BJ) (133 atoms): 454 s on 16 vCPUs (AMD EPYC).", "searches for saddles and their ends with a learned potential, and not DFT, 3 runs (133 atoms): 26 to 81 s each on one shared H100.", "turning groups about their bonds, with no energies: 2 s on 4 vCPUs (AMD EPYC).", "relaxations with a learned potential, and not DFT, 2 runs (133 atoms): 40 to 44 s each on one shared H100.", "checks of the proposed structures with the learned potential PET-MAD and D3(BJ), 2 runs (133 atoms): 24 to 2,550 s each on 8 vCPUs (AMD EPYC, Intel Xeon).", "r²SCAN+rVV10 relaxation in our DFT code, with the learned potential PET-MAD choosing the steps, 10 runs (128 to 133 atoms): 126 to 727 s each on 16 vCPUs (AMD EPYC, Intel Xeon, Intel Xeon 6975P-C).", "r²SCAN+rVV10 single point in our DFT code, with a search for lower electronic states, 13 runs (128 to 133 atoms): 247 to 1,694 s each on 16 vCPUs (AMD EPYC, Intel Xeon).", "r²SCAN+rVV10 relaxation of a molecule in our DFT code, with the learned potential PET-MAD choosing the steps (5 atoms): 17 s on 8 vCPUs (AMD EPYC).", "r²SCAN+rVV10 single point of a molecule in our DFT code, with a search for lower electronic states (5 atoms): 25 s on 8 vCPUs (AMD EPYC).", "r²SCAN+rVV10 search for saddles and their ends in our DFT code, with the learned potential PET-MAD choosing the steps (133 atoms): 6,202 s on 16 vCPUs (AMD EPYC 9755).", "search for the lowest product with the learned potential PET-MAD and D3(BJ) (133 atoms): 739 s on 16 vCPUs (AMD EPYC).", "rev-vdW-DF2 single point of a molecule in our DFT code, with a search for lower electronic states (5 atoms): 18 s on 8 vCPUs (AMD EPYC).", "RPBE single point of a molecule in our DFT code, with a search for lower electronic states (5 atoms): 9 s on 8 vCPUs (AMD EPYC).", "HSE06-D3(BJ) single point of a molecule in our DFT code, with a search for lower electronic states (5 atoms): 19 s on 8 vCPUs (AMD EPYC).", "ωB97M-V single point of a molecule in our DFT code, with a search for lower electronic states (5 atoms): 39 s on 8 vCPUs (AMD EPYC).", "rev-vdW-DF2 single point in our DFT code, with a search for lower electronic states (128 atoms): 153 s on 16 vCPUs (AMD EPYC).", "RPBE single point in our DFT code, with a search for lower electronic states (128 atoms): 207 s on 16 vCPUs (Intel Xeon).", "HSE06-D3(BJ) single point in our DFT code, with a search for lower electronic states (128 atoms): 3,802 s on 16 vCPUs (Intel Xeon).", "a run of our DFT code that needed more memory, 2 runs (128 to 133 atoms): 2,412 to 3,340 s each on 16 vCPUs (Intel Xeon).", "ωB97M-V single point in our DFT code, with a search for lower electronic states (128 atoms): 2,687 s on 32 vCPUs (Intel Xeon).", "rev-vdW-DF2 single points on 3 structures in our DFT code, with a search for lower electronic states (133 atoms): 409 s on 16 vCPUs (AMD EPYC).", "RPBE single points on 3 structures in our DFT code, with a search for lower electronic states (133 atoms): 388 s on 16 vCPUs (AMD EPYC).", "HSE06-D3(BJ) single points on 3 structures in our DFT code, with a search for lower electronic states (133 atoms): 9,832 s on 16 vCPUs (Intel Xeon).", "ωB97M-V single points on 3 structures in our DFT code, with a search for lower electronic states (133 atoms): 15,932 s on 32 vCPUs (Intel Xeon).", "r²SCAN+rVV10 force constants by finite differences in our DFT code, 4 runs (128 to 133 atoms): 2,465 to 5,575 s each on 16 vCPUs (Intel Xeon).", "r²SCAN+rVV10 force constants by finite differences in our DFT code (5 atoms): 70 s on 8 vCPUs (AMD EPYC)."]}